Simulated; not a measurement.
{"formula": "KZn(BH4)Cl2", "space_group": "P2_1/m", "property": "surface energy and band edges", "of": {"face": "(1 0 -1)", "termination": "Cl, with H at 0.92 Å and ZnBH2 at 1.78 Å beneath it as cut"}, "method": {"name": "r²SCAN on a slab, with HSE06 for the band edges that are marked so", "program": "dft", "known_error": "In our tests on ten faces, ionisation energies were on average 0.4 eV off in HSE06 and 0.8 in r²SCAN, and up to 1.1 and 1.7 too low (MgO), and seven faces' affinities 0.3 and 0.4 eV off on average, and up to 0.9 and 1.2; the surface energy is untested."}, "notes": ["The band edges are the crystal's own, and leave out the face's states in the gap.", "The cut isn't flat, but goes round some atoms.", "The slab is bare and stoichiometric. A learned potential (PET-OMat) chose its cut and starting positions, from which r²SCAN relaxed it, with its middle held. A reconstruction may have been missed.", "The remaining notes are on the crystal's structure and ground state.", "The gap in r²SCAN is typically 20 to 30% too narrow, by our tests."], "caution": "Some of these results are doubtful; see the notes after them.", "values": {"surface_energy_J_per_m2": 0.12, "ionisation_energy_eV": 8.41, "electron_affinity_eV": 2.72, "ionisation_energy_hse06_eV": 9.0, "electron_affinity_hse06_eV": 2.52, "gap_at_face_eV": 5.26, "filled_surface_states_above_valence_top_eV": 0.44, "tensile_surface_stress_averaged_over_directions_N_per_m": 0.2, "outer_atoms_move_out_from_slab_middle_A": {"Cl": -0.24}}, "structure": {"cell": {"a": 6.414, "b": 6.007, "c": 8.331, "beta": 103.99}, "sites": [["K", "2e", 0.0031, 0.25, 0.2756], ["Zn", "2e", 0.4917, 0.25, 0.6681], ["B", "2e", 0.7196, 0.25, 0.9087], ["H", "2e", 0.6386, 0.25, 0.0247], ["H", "2e", 0.9125, 0.25, 0.9356], ["H", "4f", 0.3414, 0.5761, 0.1722], ["Cl", "2e", 0.1441, 0.25, 0.6645], ["Cl", "2e", 0.5571, 0.25, 0.4162]], "relaxed_in": "r²SCAN", "starting_structure": "a calculated one from the Materials Project", "slab": {"atoms": 54, "thickness_A": 16.9, "surface_cell": {"a": 6.01, "b": 9.2, "gamma": 90.0}}}, "ground_state": {"method": "r²SCAN", "program": "dft", "energy_above_hull_meV_per_atom": 25, "magnetic_order": "none"}, "notes_on_the_results": {"notes": ["The face is weakly bound and r²SCAN lacks long-range dispersion forces, so its surface energy may be too low.", "The cut breaks 3.6 K–Cl (3.34 Å) bonds per nm², besides 7.2 K–H (3.19 Å) and 7.2 Zn–Cl (3.08 Å) contacts, for the two new faces together."]}, "run_times": {"this_property": ["The learned potential PET-OMat, first guess at the structure, which DFT may not use (18 atoms): 11 s on 4 vCPUs (AMD EPYC).", "The learned potential PET-OMat, screening and relaxations of candidate slabs, 4 runs (at most 128 atoms): from 72 s (1 face) to 10 min (16 faces) on 16 vCPUs (AMD EPYC), summing to 16 min.", "r²SCAN relaxation in a fixed cell, 6 runs (6 k-points, cell with vacuum): from 12 s (36 atoms, 6 steps) to 36 s (54 atoms, 13 steps) on 16 vCPUs, summing to 2.0 min.", "r²SCAN single point, 6 runs (12 k-points, cell with vacuum): from 10 s (36 atoms) to 20 s (54 atoms) on 16 vCPUs, summing to 88 s.", "r²SCAN single point, 5 runs: from 12 s (18 atoms, 48 k-points) to 37 s (36 atoms, 4 k-points, cell with vacuum) on 4 vCPUs (Intel Xeon), summing to 1.9 min.", "r²SCAN single point with band energies, 3 runs (54 atoms, 12 k-points, cell with vacuum): from 28 s (bands at 14 k-points) to 38 s (bands at 16 k-points) on 16 vCPUs, summing to 1.7 min.", "r²SCAN single point with band energies, 2 runs (18 atoms, bands at 1 k-point): 7 s (18 k-points) and 14 s (24 k-points) on 4 vCPUs (Intel Xeon).", "HSE06 single point with band energies (18 atoms, 18 k-points, bands at 1 k-point): 12 s on 16 vCPUs (AMD EPYC).", "HSE06 single point, 2 runs (36 atoms, 4 k-points, cell with vacuum): 29 to 32 s each on 16 vCPUs (AMD EPYC).", "Together these used 6.1 vCPU-hours.", "These runs were for 3 cuts of its faces together."]}}